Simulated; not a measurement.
{"material": "amorphous Mg₀.₈Sc₀.₂O₀.₉₄N₀.₁ on InAs", "family": "amorphous insulators on silicon, germanium and other cubic channels", "design": {"channel": "InAs", "host": "Mg", "guest": "Sc", "share": 0.2, "nitrogen": 0.1}, "what": "one cell of amorphous Mg₀.₈Sc₀.₂O₀.₉₄N₀.₁", "formula": "Mg48Sc12N6O57", "method": "Quenched from the melt with the learned potential PET-MAD, which also gave the vibrations, and relaxed with its cell in r²SCAN (our DFT code). The gap with vibrations is from one snapshot, so its difference from the gap at rest is noisy. A gap is at Γ. It passes over one filled level for every 20 anions, and up to as many empty ones that are spread over fewer than ten atoms. The optical permittivity is from r²SCAN in VASP.", "check_against_measurements": {"summary": "This method failed its check, against internal photoemission from one group on 12 channels and photoemission from seven groups on silicon. Between channels, a change in the insulator's conduction edge over the channel's valence edge was 0.68 eV off (root mean square), where 0.5 was allowed and predicting no change gives 0.70. A change of insulator was 0.69 eV off for electrons, against 0.64, and 0.87 for holes, against 0.92. Without silica, both were about twice as far off as predicting no change. Against internal photoemission, the conduction edges of insulators other than silica lay 0.5 eV too low on silicon, on average, and 0.5 eV too high on germanium. Barriers for holes were 0.7 eV too high on average, and Al₂O₃'s and HfO₂'s on silicon 0.9 to 2.3 eV too high. Nine of the alloy channels weren't compared, SiGe among them. The channel's gap, which the barrier for electrons subtracts, is unchecked, as are the density, the permittivity and the bonds.", "properties": {}}, "caveats": ["By our own rule, a cell is partly crystallised if its cations' strongest Bragg peak is over half a perfect crystal's. Glassy ones have 0.15 to 0.4 of it, and some lie between.", "The hybrid's gaps of these glasses can miss those of real films by about 2 eV either way. Silica's is 9.9 eV against a measured 8.9 (Afanas'ev and Stesmans, 2000)."], "quench_ps": 13.8, "partly_crystallised": false, "density_g_cm3": 3.024, "optical_permittivity_zz": 3.386, "gap_ev": {"r2scan": 2.942, "hse06": 3.694, "dielectric_dependent_pbe0": 4.782, "dielectric_dependent_pbe0_with_vibrations": 4.556}, "cations": {"Mg": {"anions_around": 4.396, "median_bond_angstrom": 2.021}, "Sc": {"anions_around": 5.333, "median_bond_angstrom": 2.103}}, "largest_force_left_ev_angstrom": 0.035, "structure_from_learned_potential": {"lattice_angstrom": [[11.447, 0.0, 0.0], [0.0, 11.447, 0.0], [0.0, 0.0, 11.447]], "sites_fractional": [["O", 0.6083, 0.9425, 0.4139], ["Sc", 0.6033, 0.6029, 0.3275], ["N", 0.5254, 0.6412, 0.0134], ["O", 0.4382, 0.6666, 0.5019], ["Mg", 0.3894, 0.494, 0.029], ["O", 0.2745, 0.2206, 0.5353], ["Mg", 0.1488, 0.7054, 0.0964], ["O", 0.2896, 0.6827, 0.767], ["Mg", 0.6234, 0.1613, 0.7043], ["O", 0.7804, 0.8149, 0.6253], ["O", 0.6504, 0.1812, 0.2752], ["O", 0.1826, 0.4627, 0.6486], ["Mg", 0.4863, 0.4077, 0.2368], ["N", 0.0945, 0.014, 0.5528], ["Mg", 0.92, 0.7181, 0.6656], ["O", 0.1715, 0.7425, 0.4644], ["Mg", 0.5204, 0.4549, 0.749], ["Mg", 0.1933, 0.1667, 0.899], ["Mg", 0.7504, 0.8426, 0.4474], ["Mg", 0.6508, 0.6728, 0.6104], ["Mg", 0.0112, 0.7153, 0.3991], ["Sc", 0.8869, 0.5657, 0.1886], ["Mg", 0.6016, 0.8708, 0.7904], ["Mg", 0.1952, 0.3709, 0.5013], ["Sc", 0.9293, 0.8346, 0.188], ["Mg", 0.1204, 0.1759, 0.6039], ["Mg", 0.2488, 0.4629, 0.2583], ["O", 0.9291, 0.9807, 0.8616], ["Mg", 0.2552, 0.9544, 0.1821], ["O", 0.5746, 0.4359, 0.3862], ["O", 0.9472, 0.1306, 0.3101], ["Mg", 0.7347, 0.3721, 0.3086], ["O", 0.7959, 0.1465, 0.7103], ["O", 0.234, 0.5438, 0.1037], ["Sc", 0.8977, 0.4525, 0.5172], ["O", 0.9063, 0.4703, 0.3404], ["Mg", 0.18, 0.8634, 0.5802], ["Mg", 0.1465, 0.6005, 0.557], ["O", 0.9744, 0.6142, 0.5376], ["O", 0.0704, 0.2059, 0.7703], ["Sc", 0.7761, 0.0273, 0.9774], ["O", 0.4567, 0.8996, 0.8798], ["Mg", 0.8654, 0.2145, 0.5661], ["Mg", 0.4099, 0.2899, 0.9144], ["N", 0.4262, 0.5864, 0.2668], ["O", 0.1065, 0.4709, 0.8713], ["O", 0.8254, 0.201, 0.9597], ["O", 0.7067, 0.5242, 0.2053], ["O", 0.1858, 0.0844, 0.2771], ["O", 0.9075, 0.8531, 0.3644], ["O", 0.1138, 0.1121, 0.0397], ["Mg", 0.6588, 0.7641, 0.0505], ["Mg", 0.6541, 0.2727, 0.9402], ["O", 0.5524, 0.2833, 0.797], ["Sc", 0.9897, 0.3056, 0.313], ["O", 0.8103, 0.055, 0.4986], ["O", 0.6609, 0.5066, 0.6614], ["Sc", 0.4225, 0.7261, 0.1413], ["N", 0.0226, 0.3112, 0.5148], ["Mg", 0.4131, 0.2185, 0.4253], ["O", 0.5494, 0.8555, 0.1476], ["Mg", 0.8077, 0.1421, 0.2092], ["Mg", 0.1699, 0.7812, 0.8409], ["Mg", 0.4166, 0.4983, 0.4645], ["O", 0.8624, 0.9973, 0.1256], ["Mg", 0.7781, 0.4997, 0.7873], ["Sc", 0.0521, 0.3802, 0.7307], ["Mg", 0.4834, 0.9678, 0.5438], ["O", 0.5501, 0.2017, 0.546], ["O", 0.7378, 0.4283, 0.9367], ["N", 0.5192, 0.3527, 0.0692], ["O", 0.0448, 0.7473, 0.9571], ["O", 0.7664, 0.3213, 0.4775], ["O", 0.3399, 0.8327, 0.2715], ["O", 0.7161, 0.8675, 0.9195], ["Mg", 0.235, 0.0645, 0.4366], ["O", 0.1815, 0.9589, 0.8435], ["Mg", 0.3417, 0.9891, 0.7842], ["Mg", 0.1339, 0.415, 0.0446], ["Mg", 0.3969, 0.7392, 0.6459], ["Mg", 0.4765, 0.9545, 0.2825], ["O", 0.4045, 0.0495, 0.4147], ["O", 0.0189, 0.6797, 0.2301], ["O", 0.298, 0.764, 0.0158], ["Mg", 0.4942, 0.9788, 0.0272], ["Mg", 0.6153, 0.3766, 0.5448], ["O", 0.8679, 0.6455, 0.815], ["Mg", 0.5363, 0.184, 0.1396], ["O", 0.8906, 0.4105, 0.6974], ["O", 0.3463, 0.9016, 0.6271], ["Mg", 0.3954, 0.2523, 0.6631], ["O", 0.6196, 0.1025, 0.007], ["O", 0.6946, 0.6826, 0.4426], ["O", 0.8237, 0.7257, 0.094], ["Mg", 0.2534, 0.5181, 0.7918], ["Mg", 0.7732, 0.9834, 0.652], ["O", 0.3932, 0.464, 0.8607], ["Mg", 0.9626, 0.0087, 0.4315], ["O", 0.1275, 0.3414, 0.216], ["N", 0.395, 0.0715, 0.1428], ["Mg", 0.63, 0.4991, 0.0471], ["O", 0.0691, 0.7966, 0.6976], ["Sc", 0.2654, 0.2034, 0.164], ["Mg", 0.0428, 0.0672, 0.1851], ["Sc", 0.6578, 0.1093, 0.432], ["Mg", 0.8601, 0.3509, 0.0328], ["Sc", 0.4264, 0.7215, 0.887], ["Sc", 0.3204, 0.696, 0.3785], ["O", 0.4431, 0.4051, 0.6009], ["Mg", 0.9163, 0.1581, 0.8273], ["O", 0.8476, 0.3055, 0.1946], ["O", 0.0909, 0.8958, 0.1433], ["Mg", 0.8719, 0.7873, 0.9143], ["Mg", 0.0487, 0.9655, 0.7299], ["O", 0.3565, 0.3163, 0.2958], ["O", 0.3382, 0.164, 0.7996], ["O", 0.9646, 0.4842, 0.0566], ["Mg", 0.9897, 0.5849, 0.9195], ["O", 0.2597, 0.2966, 0.0043], ["O", 0.6002, 0.9954, 0.6753], ["O", 0.5389, 0.7219, 0.736], ["O", 0.242, 0.5166, 0.4233], ["Mg", 0.0722, 0.9561, 0.9776]]}, "structure_after_r2scan": {"lattice_angstrom": [[11.453, 0.027, -0.034], [0.027, 11.298, 0.047], [-0.034, 0.047, 11.466]], "sites_fractional": [["O", 0.6133, 0.956, 0.4134], ["Sc", 0.5992, 0.6091, 0.3272], ["N", 0.5235, 0.6404, 0.013], ["O", 0.4437, 0.6699, 0.4941], ["Mg", 0.3862, 0.4883, 0.0289], ["O", 0.2749, 0.2221, 0.5318], ["Mg", 0.1464, 0.7071, 0.0978], ["O", 0.2871, 0.6814, 0.7542], ["Mg", 0.6212, 0.1581, 0.7086], ["O", 0.7813, 0.8124, 0.6265], ["O", 0.6517, 0.19, 0.2713], ["O", 0.1858, 0.457, 0.6483], ["Mg", 0.4897, 0.4071, 0.2356], ["N", 0.0949, 0.0147, 0.5542], ["Mg", 0.9232, 0.719, 0.6675], ["O", 0.1728, 0.7449, 0.4669], ["Mg", 0.5242, 0.4612, 0.747], ["Mg", 0.1955, 0.1639, 0.8983], ["Mg", 0.7524, 0.8493, 0.449], ["Mg", 0.6564, 0.6739, 0.6074], ["Mg", 0.0119, 0.7136, 0.4026], ["Sc", 0.8846, 0.5638, 0.1887], ["Mg", 0.6002, 0.864, 0.7922], ["Mg", 0.1921, 0.3728, 0.4981], ["Sc", 0.9283, 0.8339, 0.1914], ["Mg", 0.1231, 0.1768, 0.6044], ["Mg", 0.2512, 0.4653, 0.2582], ["O", 0.9287, 0.9779, 0.8646], ["Mg", 0.2525, 0.9578, 0.1844], ["O", 0.5763, 0.4386, 0.3868], ["O", 0.9402, 0.1325, 0.3066], ["Mg", 0.7337, 0.3755, 0.3101], ["O", 0.7925, 0.1436, 0.7229], ["O", 0.2335, 0.5449, 0.1033], ["Sc", 0.8938, 0.4524, 0.5199], ["O", 0.8979, 0.4716, 0.3464], ["Mg", 0.1837, 0.864, 0.5851], ["Mg", 0.1514, 0.6042, 0.5657], ["O", 0.978, 0.6103, 0.5437], ["O", 0.069, 0.2032, 0.7702], ["Sc", 0.7743, 0.0233, 0.9765], ["O", 0.4568, 0.8943, 0.8803], ["Mg", 0.8661, 0.2178, 0.5827], ["Mg", 0.4122, 0.29, 0.9118], ["N", 0.4223, 0.5841, 0.2639], ["O", 0.1066, 0.4701, 0.8693], ["O", 0.8265, 0.2001, 0.9701], ["O", 0.7013, 0.5292, 0.2043], ["O", 0.1804, 0.0874, 0.2762], ["O", 0.9094, 0.855, 0.3671], ["O", 0.1106, 0.1144, 0.0377], ["Mg", 0.6578, 0.7609, 0.0538], ["Mg", 0.6537, 0.273, 0.9412], ["O", 0.5542, 0.2858, 0.7962], ["Sc", 0.9876, 0.3071, 0.3149], ["O", 0.8163, 0.0557, 0.5093], ["O", 0.6689, 0.5052, 0.6561], ["Sc", 0.4163, 0.7223, 0.1356], ["N", 0.0211, 0.3128, 0.5151], ["Mg", 0.4106, 0.2107, 0.4202], ["O", 0.5477, 0.851, 0.151], ["Mg", 0.8059, 0.1505, 0.1966], ["Mg", 0.1756, 0.7806, 0.8451], ["Mg", 0.418, 0.4978, 0.4613], ["O", 0.8606, 0.9957, 0.1251], ["Mg", 0.7814, 0.4961, 0.7857], ["Sc", 0.0519, 0.3789, 0.7296], ["Mg", 0.4875, 0.9798, 0.5426], ["O", 0.5456, 0.1935, 0.5446], ["O", 0.737, 0.4299, 0.9359], ["N", 0.5185, 0.3513, 0.0668], ["O", 0.0442, 0.7499, 0.9575], ["O", 0.7615, 0.3095, 0.4789], ["O", 0.3343, 0.8285, 0.2631], ["O", 0.7149, 0.863, 0.9205], ["Mg", 0.2294, 0.0623, 0.4357], ["O", 0.1839, 0.9626, 0.8449], ["Mg", 0.3447, 0.9887, 0.7836], ["Mg", 0.1329, 0.4156, 0.046], ["Mg", 0.4016, 0.7399, 0.6396], ["Mg", 0.4766, 0.9536, 0.283], ["O", 0.3951, 0.0412, 0.4106], ["O", 0.0177, 0.6765, 0.2338], ["O", 0.293, 0.7565, 0.0023], ["Mg", 0.4921, 0.9751, 0.0275], ["Mg", 0.6144, 0.3759, 0.545], ["O", 0.8712, 0.642, 0.8139], ["Mg", 0.5343, 0.1831, 0.1378], ["O", 0.8866, 0.3935, 0.6985], ["O", 0.3511, 0.9048, 0.6276], ["Mg", 0.3954, 0.2556, 0.6591], ["O", 0.6185, 0.0997, 0.0065], ["O", 0.6962, 0.6874, 0.4392], ["O", 0.8244, 0.7249, 0.0962], ["Mg", 0.2535, 0.5159, 0.7903], ["Mg", 0.7733, 0.9811, 0.6586], ["O", 0.3966, 0.4705, 0.8593], ["Mg", 0.9628, 0.0127, 0.4333], ["O", 0.1264, 0.3439, 0.2186], ["N", 0.3923, 0.0715, 0.1407], ["Mg", 0.628, 0.4977, 0.0463], ["O", 0.0711, 0.7965, 0.7013], ["Sc", 0.2643, 0.2053, 0.1634], ["Mg", 0.0384, 0.0686, 0.1827], ["Sc", 0.6726, 0.1235, 0.4319], ["Mg", 0.8607, 0.3557, 0.031], ["Sc", 0.4255, 0.7124, 0.8822], ["Sc", 0.3182, 0.6958, 0.3762], ["O", 0.4476, 0.4091, 0.6008], ["Mg", 0.9172, 0.1585, 0.8363], ["O", 0.848, 0.3168, 0.1932], ["O", 0.0904, 0.8946, 0.1442], ["Mg", 0.8717, 0.7859, 0.9143], ["Mg", 0.0501, 0.9671, 0.7318], ["O", 0.3586, 0.3153, 0.2925], ["O", 0.3393, 0.1665, 0.797], ["O", 0.9665, 0.4869, 0.0558], ["Mg", 0.9938, 0.5867, 0.9194], ["O", 0.2616, 0.2995, 0.0031], ["O", 0.6007, 0.9913, 0.6795], ["O", 0.5403, 0.7129, 0.7338], ["O", 0.2428, 0.5193, 0.4236], ["Mg", 0.0724, 0.9535, 0.9778]]}, "run_times": ["r²SCAN and HSE06 on the channel's crystal in our DFT code (8 atoms): 52 s on 16 vCPUs (AMD EPYC).", "melt, quench and vibrations of the glass with PET-MAD, 6 runs (123 atoms): 1,158 to 2,441 s each on 4 vCPUs (AMD EPYC, Intel Xeon).", "r²SCAN relaxation of the glass in our DFT code, 6 runs (123 atoms): 142 to 513 s each on 16 vCPUs (Intel Xeon).", "levels of the glass in our DFT code, once with HSE06 and twice with dielectric-dependent PBE0, 6 runs (123 atoms): 346 to 583 s each on 16 vCPUs (AMD EPYC).", "melt and quench of the insulator on the channel with PET-MAD, 10 runs (294 atoms): 1,305 to 1,691 s each on 16 vCPUs (AMD EPYC).", "r²SCAN relaxation of the stack in our DFT code, 10 runs (294 atoms): 395 to 929 s each on 16 vCPUs (AMD EPYC, Intel Xeon)."]}